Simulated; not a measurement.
{"formula": "Ti3PdC2", "space_group": "P6_3/mmc", "property": "plasma frequency and Fermi velocity", "method": {"name": "r²SCAN", "program": "The DFT code and BoltzTraP2 26.3.1", "known_error": "In our tests on 28 metals, its plasma frequencies missed the measured ones by 13% in the median and were mostly too high, most of all in the magnets Fe and FeSn, at 1.7 and 2.6 times the measured."}, "notes": ["BoltzTraP2 interpolated the bands from 13640 irreducible k-points. The sums over the Fermi surface are at 300 K, without spin–orbit coupling. The plasma frequency is Drude's, unscreened. All electrons are taken to have one mean free path λ, which isn't calculated. Correlations that make electrons heavier are left out."], "values": {"plasma_frequency_eV": 3.56, "rms_fermi_velocity_1e5_m_per_s": 2.78, "resistivity_times_mean_free_path_1e-16_ohm_m2": 11.8, "lowest_plasma_frequency_eV": 3.25, "highest_plasma_frequency_eV": 3.7, "resistivity_times_mean_free_path_along_best_axis_1e-16_ohm_m2": 11.1, "resistivity_times_mean_free_path_along_worst_axis_1e-16_ohm_m2": 13.4}, "structure": {"cell": {"a": 3.053, "c": 18.059}, "sites": [["Ti", "2a", 0, 0, 0], ["Ti", "4f", "1/3", "2/3", 0.1331], ["Pd", "2b", 0, 0, 0.25], ["C", "4f", "1/3", "2/3", 0.5718]], "relaxed_in": "r²SCAN", "starting_structure": "a calculated one, made by putting other elements into a structure from the Materials Project or the Crystallography Open Database and relaxing it with the learned potential PET-OMat"}, "ground_state": {"method": "r²SCAN", "program": "dft", "energy_above_hull_meV_per_atom": 25, "magnetic_order": "none"}, "notes_on_the_results": {"notes": ["The plasma frequency is 3.70 eV in the ab plane and 3.25 along c, with a root mean square of 3.56. On their own k-mesh, these sums have 0.76 states per eV and atom at the Fermi level.", "The resistivity times λ is 11.1 × 10⁻¹⁶ Ω m² in the ab plane and 13.4 along c, with a harmonic mean of 11.8."]}, "run_times": {"this_property": ["r²SCAN single point with band energies (12 atoms, 507 k-points, bands at 54 k-points): 22 s on 4 vCPUs (AMD EPYC).", "r²SCAN single point with band energies, 25 runs (12 atoms, 507 k-points): from 9 s (bands at 144 k-points) to 32 s (bands at 1,364 k-points) on 16 vCPUs (AMD EPYC), summing to 8.7 min.", "BoltzTraP2, band interpolation and Boltzmann transport, 5 runs (12 atoms, 6 bands): from 6 s (54 irreducible k-points) to 40 s (1,920 irreducible k-points) on 4 vCPUs (AMD EPYC), summing to 68 s.", "BoltzTraP2, band interpolation and Boltzmann transport, 2 runs (12 atoms, 6 bands): 4.2 min (5,048 irreducible k-points) and 21 min (13,640 irreducible k-points) on 32 vCPUs (AMD EPYC).", "Together these used 16 vCPU-hours."]}}